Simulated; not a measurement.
{"formula": "SrGa4O7", "space_group": "C2/c", "property": "vacancy", "of": {"defect": "O vacancy", "site": ["O", "8f", 0.1205, 0.2576, 0.6466], "charge": 0}, "method": {"name": "r²SCAN supercell, relaxed in a fixed cell", "program": "dft", "known_error": "In 25 pure metals the vacancy's energy was 0.3 eV from the measured one on average and up to 1.1 eV off, and O's in twelve oxides 0.8 eV and up to 1.9; no alloy or metallic compound was checked, and of magnetic compounds only two oxides, whose O vacancies were 0.3 and 0.9 eV too high."}, "notes": ["It is in a supercell of 96 atoms that repeats every 10.8 Å.", "In the compound the chemical potential of O is at most its element's, and wherever it is lower, the vacancy costs less by as much.", "Only the neutral defect was calculated, though in a crystal with a gap a charged one may cost less.", "An element's sites are numbered in the order in which the structure lists them.", "The remaining notes are on the crystal's structure and ground state.", "The gap in r²SCAN is typically 20 to 30% too narrow, by our tests."], "structure": {"cell": {"a": 13.488, "b": 9.214, "c": 5.712, "beta": 105.81}, "sites": [["Sr", "4e", 0, 0.1869, 0.25], ["Ga", "8f", 0.1195, 0.4396, 0.7595], ["Ga", "8f", 0.1684, 0.0881, 0.7971], ["O", "4e", 0, 0.4651, 0.25], ["O", "8f", 0.1163, 0.0456, 0.053], ["O", "8f", 0.1205, 0.2576, 0.6466], ["O", "8f", 0.1887, 0.4375, 0.0946]], "relaxed_in": "r²SCAN", "starting_structure": "a measured one from the Crystallography Open Database"}, "values": {"formation_energy_with_its_atom_put_in_its_element_eV": 3.98, "the_same_with_no_atom_moved_eV": 4.83, "element_as": "O₂ molecules", "change_of_net_moment_muB": 0.0}, "ground_state": {"method": "r²SCAN", "program": "dft", "energy_above_hull_meV_per_atom": 4, "magnetic_order": "none"}, "notes_on_the_results": {"notes": ["Of the sites that DFT relaxed, the cheapest is O3.", "Relaxing moves the nearest atoms: 2 Ga by 0.29 Å inwards on average. The only distance that shortens by 0.4 Å or more, to under 3.6 Å, is Ga–Ga, from 3.30 to 2.60 Å.", "The crystal's gap in r²SCAN is 3.21 eV, and the vacancy leaves no level deep in it, and no free electrons or holes. Its filled levels lie up to about 0.3 eV above the valence band, so any electrons that it frees lie there or lower.", "A learned potential (PET-OMat) gave DFT its first guesses, and found no other low minimum by pushing the atoms around this vacancy. From the undistorted crystal, DFT reached the same energy. Also relaxed: O1, 0.12 eV higher (its largest move is Ga's 0.30 Å, its shortest new contact is Ga–Ga at 2.59 Å and its highest filled level lies about 0.6 eV above the valence band); O2, 0.45 eV higher (its largest move is Ga's 0.33 Å, its shortest new contact is Ga–Ga at 2.67 Å and its highest filled level lies about 0.5 eV above the valence band); O4, 0.80 eV higher (its largest move is Ga's 0.24 Å and its highest filled level lies about 0.3 eV above the valence band)."]}, "run_times": {"this_property": ["The learned potential PET-OMat, relaxations of a supercell with a vacancy (95 atoms, 4 defect positions): 97 s on 16 vCPUs (AMD EPYC).", "r²SCAN relaxation in a fixed cell, 8 runs (5 k-points): from 2.2 min (95 atoms, 6 steps) to 5.8 min (95 atoms, 9 steps) on 16 vCPUs (AMD EPYC), summing to 31 min.", "r²SCAN single point, 21 runs: from 24 s (95 atoms, 5 k-points) to 2.8 min (95 atoms, 5 k-points, spin-polarised) on 16 vCPUs (AMD EPYC), summing to 33 min.", "r²SCAN single point, 2 runs (24 atoms): 12 s (20 k-points) and 20 s (48 k-points) on 4 vCPUs (AMD EPYC).", "Together these used 17 vCPU-hours.", "Its runs, timed or not, include those on the perfect crystal, but not any shared ones behind its element's energy."]}}